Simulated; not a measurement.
{"formula": "CaPbIn2O6", "space_group": "R3", "property": "Bader charges", "method": {"name": "r²SCAN, with Bader's analysis of the density", "program": "our DFT code", "known_error": "In our tests on over 100 crystals, our DFT code's and VASP's mean charges of an element differed by 0.01 e in the median, and by about 0.3 e at most, in perchlorates, where our DFT code's match a calculation with all the electrons."}, "notes": ["A Bader charge is not an oxidation state: in a salt it's usually smaller, and in an alloy it also counts how the atoms share the space.", "Our own script averages the atoms' charges, and gives any maximum of the density on a bond between two like atoms of a non-metal or metalloid to those atoms.", "The values leave out spin–orbit coupling.", "The remaining notes are on the crystal's structure and ground state.", "The gap of an oxide of Zn, Cd, In or tetravalent Sn in r²SCAN is often half the real one."], "values": {"mean_charges_e": {"Ca": 1.6, "Pb": 2.09, "In": 1.95, "O": -1.26}, "mean_basin_volumes_Å3": {"Ca": 11.8, "Pb": 14.4, "In": 12.2, "O": 14.1}}, "structure": {"cell": {"a": 5.619, "c": 14.823}, "sites": [["Ca", "3a", 0, 0, 0], ["Pb", "3a", 0, 0, 0.4906], ["In", "3a", 0, 0, 0.2805], ["In", "3a", 0, 0, 0.7816], ["O", "9b", 0.0072, 0.3084, 0.8823], ["O", "9b", 0.0299, 0.7295, 0.3861]], "relaxed_in": "r²SCAN", "starting_structure": "a calculated one from the Alexandria database"}, "ground_state": {"method": "r²SCAN", "program": "our DFT code", "energy_above_hull_meV_per_atom": 25, "magnetic_order": "none"}, "run_times": {"this_property": ["Our DFT code, r²SCAN single point with Bader charges (10 atoms, 7×7×7 k-mesh): 17 s on 4 vCPUs (Intel Xeon)."]}}